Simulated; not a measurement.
{"formula": "W3Mo", "space_group": "P2/m", "property": "surface energy and work function", "of": {"face": "(0 0 1)", "termination": "half a plane of Mo, with W at 1.29 Å beneath it as cut"}, "method": {"name": "r²SCAN on a slab", "program": "dft", "known_error": "In our r²SCAN tests, work functions were 0.2 eV too low on average and up to 0.7 (37 faces of 16 crystals), and five elements' mean surface energies within 21% of measurement; compounds' are untested."}, "notes": ["The surface stress is rough: in our test on one face of a metal, it went from 0.8 to 1.9 N/m with the mesh and the thickness.", "The cut leaves half of one plane on each side, and a face that ends in a whole plane can have very different values.", "The cut breaks 48.9 W–Mo (2.74 to 3.17 Å) and 16.3 W–W (2.74 to 3.16 Å) bonds per nm², for the two new faces together.", "The slab is bare and stoichiometric. A learned potential (PET-OMat) chose its cut and starting positions, from which r²SCAN relaxed it. A reconstruction may have been missed, and no other thickness was tried.", "The values leave out spin–orbit coupling."], "values": {"surface_energy_J_per_m2": 3.66, "work_function_eV": 4.28, "tensile_surface_stress_averaged_over_directions_N_per_m": 3.0, "outer_atoms_move_out_from_slab_middle_A": {"Mo": -0.22}}, "structure": {"cell": {"a": 2.741, "b": 4.474, "c": 5.249, "beta": 100.05}, "sites": [["W", "1a", 0, 0, 0], ["W", "2n", 0.2518, 0.5, 0.7501], ["Mo", "1g", 0.5, 0, 0.5]], "relaxed_in": "r²SCAN", "starting_structure": "a calculated one from the Alexandria database", "slab": {"atoms": 24, "thickness_A": 15.5, "surface_cell": {"a": 2.74, "b": 8.95, "gamma": 90.0}}}, "ground_state": {"method": "r²SCAN", "program": "dft", "energy_above_hull_meV_per_atom": 5, "magnetic_order": "none"}, "notes_on_the_results": {"notes": ["Another cut of this face gives 3.48 J/m², as the mean of its two sides."]}, "run_times": {"this_property": ["The learned potential PET-OMat, first guess at the structure, which DFT may not use (4 atoms): 10 s on 4 vCPUs (AMD EPYC).", "The learned potential PET-OMat, screening and relaxations of candidate slabs, 4 runs (at most 112 atoms): from 19 s (1 face) to 77 s (14 faces) on 16 vCPUs, summing to 2.6 min.", "r²SCAN relaxation in a fixed cell, 5 runs (cell with vacuum): from 22 s (12 atoms, 126 k-points, 5 steps) to 88 s (40 atoms, 42 k-points, 5 steps) on 16 vCPUs, summing to 4.2 min.", "r²SCAN single point, 10 runs: from 9 s (4 atoms, 3,300 k-points) to 78 s (40 atoms, 80 k-points, cell with vacuum) on 16 vCPUs (AMD EPYC), summing to 5.0 min.", "Together these used 3.2 vCPU-hours.", "These runs were for 5 cuts of its faces together."]}}